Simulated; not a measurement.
{"formula": "Cu2NiF9", "space_group": "C2", "property": "band gap and magnetic moments under pressure", "method": {"name": "r²SCAN+U (U = 2.4 eV on Ni), from cells of slightly less and more volume with the shape and atoms relaxed, at 0 K", "program": "dft", "known_error": "In our tests of r²SCAN on nine mostly stiff crystals without moments, the gap's dE/d ln V was on average 1.0 eV from the measured one and its dE/dP 7 meV per GPa, though a soft crystal's error per GPa can be many times that, and those tests say nothing of a magnet's slopes."}, "notes": ["The remaining notes are on the crystal's structure and ground state.", "The crystal's structure is within 0.1 Å of space group P321.", "r²SCAN+U can choose the wrong magnetic order, or give one to a crystal that really has none.", "With a U, an order of the d orbitals can distort a crystal far more than it really does."], "caution": "The crystal's structure or ground state is in some doubt; see the notes after the results.", "values": {"gap_slope_with_pressure_meV_per_GPa": null, "gap_slope_with_log_volume_eV": null, "least_direct_gap_slope_with_log_volume_eV": null, "log_moment_slope_with_log_volume": null, "hydrostatic_bulk_modulus_GPa": null}, "structure": {"cell": {"a": 9.141, "b": 5.261, "c": 6.495, "beta": 90.28}, "sites": [["Cu", "4c", 0.1671, 0, 0.665], ["Ni", "2a", 0, 0.4992, 0], ["F", "2b", 0, 0.9777, 0.5], ["F", "4c", 0.0801, 0.2425, 0.8347], ["F", "4c", 0.0934, 0.7423, 0.8323], ["F", "4c", 0.1633, 0.5143, 0.1708], ["F", "4c", 0.2379, 0.2637, 0.5012]], "relaxed_in": "r²SCAN+U (U = 2.4 eV on Ni)", "starting_structure": "a calculated one, made by putting other elements into a structure from the Materials Project or the Crystallography Open Database and relaxing it with the learned potential PET-OMat"}, "ground_state": {"method": "r²SCAN+U", "program": "dft", "energy_above_hull_meV_per_atom": 58, "band_gap_eV": 1.48, "magnetic_order": "antiferromagnetic"}, "notes_on_the_results": {"notes": ["Under pressure the structure rearranges, with atoms moving by up to 0.15 Å, so the numbers that follow may be far off, and don't count as results. With 2% less and more volume (steps of 0.02 in ln V), and the shape and atoms relaxed, in the same magnetic order, the pressure changes by +0.71 and −2.04 GPa, which is a bulk modulus of 68.8 GPa. Each 1% of volume changes a by 0.50%, b by 0.50% and c by 0.00%, and the angles too. The r²SCAN+U gap changes by +26 meV when squeezed and by −53 meV when stretched. Those make no single slope. The squeezed side alone gives a dE/d ln V of −1.28 eV and the stretched side −2.64, and neither counts as a result. The least direct gap changes by +3 meV when squeezed and by −52 meV when stretched. Those make no single slope. The squeezed side alone gives a dE/d ln V of −0.14 eV and the stretched side −2.62, and neither counts as a result. The integral of the spin density's size, which is 0.44 μB per atom, changes by +1.22% when squeezed and by −0.15% when stretched. Those make no single slope, as where the spin state changes. The squeezed side alone gives a d ln m/d ln V of −0.61 and the stretched side −0.07, and neither counts as a result.", "The remaining notes are on the crystal's structure and ground state.", "The crystal's relaxation began in space group P321 with 12 atoms in the primitive cell, and didn't keep that symmetry.", "The crystal has moments on Cu, which has no U, and in our tests on such compounds the gap in r²SCAN+U was typically a third of HSE06's."]}, "run_times": {"this_property": ["r²SCAN+U relaxation in a fixed cell, 9 runs (24 atoms, 120 k-points, spin-polarised): from 37 s (1 step) to 2.6 min (10 steps) on 16 vCPUs (AMD EPYC), summing to 13 min.", "r²SCAN+U single point with band energies, 3 runs (24 atoms, 120 k-points, bands at 33 k-points, spin-polarised): 38 to 43 s each on 16 vCPUs (AMD EPYC), summing to 2.0 min.", "Together these used 4.1 vCPU-hours."]}}